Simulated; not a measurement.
{"material": "P4₂/mnm MoO₂(100) on I4₁md NbP(001)", "family": "joints between two conductors", "design": {"substrate": "NbP", "film": "MoO2 P4_2/mnm", "fit": 1}, "method": "One abrupt interface between two stoichiometric slabs in vacuum, at 0 K, with the film strained to the substrate. Indices are on the axes of each space group's standard setting. Each crystal was relaxed beforehand in r²SCAN+rVV10 in VASP. The learned potential PET-MAD ranked its faces and endings, and with D3 chose the arrangement, and but for magnetic metals and some other magnets set the film's thinning and inner displacements and each slab's far face, which DFT holds as they are. On earlier builds of our DFT code (PAW, 480 eV, dipole correction), r²SCAN+rVV10 first relaxed up to 6 Å on each side of the interface, and the same atoms of each slab alone, for up to three pairs of endings. The reported pair is the one that then had the highest work of separation less the cost of its two cuts, which is the potential's less what the bare slabs gain in DFT. The (001) of NbP is cut with its metal outermost. Wherever its bare slab's outer plane isn't yet wholly of P, the method starts that slab again with its outer bilayer slid and turned over, so that each Nb lies over an atom of P in the next bilayer, and each P over one of Nb. The film is then joined to the substrate again. PET-MAD, with D3, tries 48 placings of the two relaxed slabs as rigid bodies, and r²SCAN+rVV10 relaxes the best. That cell ends 1.11 J/m² above the first, so the first is reported. In the reported joined cell, NbP's outer plane is still wholly of Nb. The other bare slab is the search's own, and may not be its lowest.", "check_against_measurements": {"summary": "The works were compared with published values for 30 pairs. The 6 pairs of solid elements, whose values rest on estimated surface energies, were 0.27 J/m² off (root mean square), but the 24 of a metal on a carbide, nitride or boride, mostly measured as liquid drops and then raised by 28% (the median by which the solid metals' calculated surface energies exceed their liquids' measured surface tensions), were 1.3 J/m² too high on average, and their differences hardly beat predicting none (1.15 against 1.26 J/m²). The work functions of 41 faces, nearly all of elements, were 0.31 eV off, and 0.11 eV too low on average. Works between other compounds, and the distance, are unchecked. About a fifth of the library was added after this comparison: most of its magnets, ordered alloys and semimetals, every crystal of over 24 atoms, and those with Pr, Nd or a noble gas.", "properties": {"work of separation": {"bar": "missed, with an error in a change of 1.18 J/m², against a bar of 0.45 and 1.44 for predicting no change", "least_change_taken_as_resolved": "1.45 J/m²"}, "contact potential": {"bar": "missed, with an error in a change of 0.41 eV, against a bar of 0.30 and 0.82 for predicting no change", "least_change_taken_as_resolved": "0.45 eV"}}}, "warnings": ["MoO₂ is taken to have no magnetic order, and so has no spin here, whether or not r²SCAN would give it a moment.", "Nothing tests how far the two crystals would react in time, or whether this interface could be grown. Other faces, endings or oxygen contents can give very different values."], "caution": "Some of these results are doubtful; see the notes after them.", "substrate": {"formula": "NbP", "space_group": "I4_1md", "lattice_lengths_A": [3.334, 3.334, 11.399], "face": "(001)", "cells_in_the_ending": 1, "outer_planes_before_relaxing": "Nb, P at 0.9 Å, Nb at 2.8 Å", "on_the_relaxed_bare_face": "each element's outermost atom lies at a depth of 0.0 Å for P and 0.8 Å for Nb", "bare_work_function_eV": 4.57}, "film": {"formula": "MoO2", "space_group": "P4_2/mnm", "lattice_lengths_A": [4.912, 4.912, 2.706], "face": "(100)", "cells_in_the_ending": 1, "outer_planes_before_relaxing": "O, Mo at 1.1 Å, O at 2.1 Å, O at 2.5 Å", "on_the_relaxed_bare_face": "each element's outermost atom lies at a depth of 0.0 Å for O and 1.4 Å for Mo", "note": "The lattice lengths are the unstrained crystal's, and the bare levels the strained film's.", "bare_work_function_eV": 5.67}, "fit": "5 cells of MoO₂(100) on 6 of NbP(001), with [01-2] along [2-10], in 66.7 Å² and 135 atoms; the film is strained by +2.4% and −2.0% in the plane and −0.3% along its normal", "values": {"work_of_separation_J_per_m2": 1.8, "shortest_distance_across_A": 2.03, "contact_potential_eV": 1.1}, "standard_errors": {}, "definitions": {"work_of_separation_J_per_m2": "The energy to part the interface into two relaxed slabs, with the film still strained.", "shortest_distance_across_A": "The shortest distance between an atom of the substrate and one of the film.", "contact_potential_eV": "The film's work function less the substrate's, on the bare faces that join."}, "search": ["the learned potential PET-MAD, with D3's dispersion, relaxed 32 placings, and has a work of separation of 2.83 J/m² for this one, against its own bare slabs", "NbP ends, before relaxing and in one cell of its face, in Nb, P at 0.9 Å, Nb at 2.8 Å", "MoO₂ ends, before relaxing and in one cell of its face, in O, Mo at 1.1 Å, O at 2.1 Å, O at 2.5 Å"], "other_endings": [], "bonding": "shortest distance across 2.03 Å (O–Nb, the film's atom first); contacts within 1.17 times their covalent radii and 0.7 Å of both atoms' shortest: O–Nb 13.5 per nm² at 2.03–2.41 Å, Mo–Nb 6.0 per nm² at 2.63–2.99 Å", "structure": {"cell_A": [[3.334, 6.669, 0.0], [-6.669, 6.669, 0.0], [0.0, 0.0, 40.32]], "symbols": "P Nb P Nb P Nb P Nb P Nb P Nb P Nb P Nb P Nb P Nb P Nb P Nb P Nb P Nb P Nb P Nb P Nb P Nb P Nb P Nb P Nb P Nb P Nb P Nb P Nb P Nb P Nb P Nb P Nb P Nb O Mo O O Mo O O Mo O O Mo O O Mo O O Mo O O Mo O O Mo O O Mo O O Mo O O Mo O O Mo O O Mo O O Mo O O Mo O O Mo O O Mo O O Mo O O Mo O O Mo O O Mo O O Mo O O Mo O O Mo O O Mo O", "substrate_atoms": 60, "positions_from_the_learned_potential_A": [[-1.67, 4.99, 7.27], [0.0, 6.66, 8.15], [-3.33, 4.99, 10.09], [-1.67, 6.66, 11.06], [-3.33, 3.33, 12.95], [-1.67, 5.0, 13.89], [-1.65, 3.33, 15.79], [-0.02, 5.0, 16.76], [-1.79, 5.0, 18.65], [-0.09, 6.66, 19.57], [-1.67, 8.33, 7.27], [0.0, 9.99, 8.15], [-3.33, 8.33, 10.09], [-1.67, 10.0, 11.06], [-3.33, 6.67, 12.95], [-1.67, 8.34, 13.89], [-1.65, 6.67, 15.79], [0.0, 8.35, 16.74], [-1.71, 8.33, 18.58], [-0.05, 9.98, 19.62], [-1.67, 11.66, 7.27], [-3.33, 6.66, 8.15], [-3.33, 11.66, 10.09], [-5.0, 6.66, 11.06], [-3.33, 10.0, 12.95], [-1.67, 11.67, 13.89], [-1.67, 10.0, 15.78], [-3.31, 5.0, 16.69], [-4.93, 4.99, 18.53], [-3.38, 6.73, 19.59], [-5.0, 8.33, 7.27], [-3.33, 9.99, 8.15], [0.0, 1.66, 10.09], [-5.0, 10.0, 11.06], [-6.67, 6.67, 12.95], [-5.0, 8.34, 13.89], [-5.02, 6.67, 15.79], [-3.34, 8.35, 16.72], [-4.97, 8.41, 18.62], [-3.21, 10.1, 19.62], [1.67, 4.99, 7.27], [-3.33, 13.33, 8.15], [0.0, 4.99, 10.09], [1.67, 6.66, 11.06], [0.0, 3.33, 12.95], [1.67, 5.0, 13.89], [1.63, 3.34, 15.8], [-3.36, 11.66, 16.73], [1.68, 4.99, 18.69], [-6.57, 6.64, 19.5], [1.67, 8.33, 7.27], [0.0, 3.33, 8.15], [0.0, 8.33, 10.09], [-1.67, 3.33, 11.06], [0.0, 6.67, 12.95], [1.67, 8.34, 13.89], [1.65, 6.66, 15.8], [-0.02, 1.66, 16.75], [1.65, 8.29, 18.68], [-0.07, 3.28, 19.62], [-1.3, 4.96, 33.05], [-1.48, 6.32, 31.73], [-1.39, 10.61, 30.84], [-2.79, 5.94, 30.47], [-3.45, 4.34, 29.31], [-4.81, 5.41, 28.3], [-2.13, 4.74, 27.98], [-1.47, 6.33, 26.89], [-1.45, 10.63, 25.84], [-2.73, 5.91, 25.51], [-3.51, 4.43, 24.42], [-4.9, 5.37, 23.32], [-2.23, 4.75, 22.87], [-1.53, 6.45, 21.93], [-1.59, 10.48, 21.02], [-0.63, 2.29, 33.05], [-0.82, 3.65, 31.73], [-0.72, 7.95, 30.84], [-2.12, 3.27, 30.47], [0.55, 8.34, 29.31], [-0.81, 9.41, 28.3], [-1.47, 2.07, 27.98], [-0.8, 3.66, 26.89], [-0.77, 7.93, 25.88], [-2.15, 3.28, 25.42], [0.52, 8.2, 24.47], [-0.8, 9.39, 23.47], [-1.54, 2.01, 22.99], [-0.75, 3.56, 22.16], [-0.41, 8.09, 21.1], [-3.3, 12.96, 33.05], [-0.15, 0.99, 31.73], [-0.05, 5.28, 30.84], [1.88, 7.27, 30.47], [1.22, 5.67, 29.31], [-0.15, 6.74, 28.3], [2.53, 6.07, 27.98], [-0.13, 1.0, 26.89], [-0.09, 5.29, 25.88], [1.93, 7.3, 25.53], [1.16, 5.81, 24.45], [-0.28, 6.72, 23.43], [2.45, 6.11, 22.98], [0.04, 1.17, 21.96], [-0.13, 5.21, 21.04], [-2.63, 10.29, 33.05], [-2.82, 11.66, 31.73], [0.61, 2.61, 30.84], [-4.13, 11.27, 30.47], [-4.79, 9.68, 29.31], [0.52, 4.07, 28.3], [-3.47, 10.07, 27.98], [-2.8, 11.67, 26.89], [0.58, 2.62, 25.86], [-4.12, 11.28, 25.45], [-4.74, 9.68, 24.44], [0.55, 4.09, 23.54], [-3.48, 10.07, 22.93], [-2.91, 11.85, 21.93], [0.98, 2.84, 21.32], [-1.97, 7.62, 33.05], [-2.15, 8.99, 31.73], [-5.39, 6.61, 30.84], [-3.46, 8.61, 30.47], [-4.12, 7.01, 29.31], [-5.48, 8.08, 28.3], [-2.8, 7.4, 27.98], [-2.13, 9.0, 26.89], [-5.45, 6.58, 25.87], [-3.46, 8.59, 25.46], [-4.15, 6.82, 24.47], [-5.44, 8.06, 23.51], [-2.94, 7.37, 23.04], [-2.08, 8.8, 22.07], [-5.11, 6.68, 21.03]], "relaxed_positions_A": [[-1.67, 4.99, 7.27], [0.0, 6.66, 8.15], [-3.33, 4.99, 10.09], [-1.67, 6.66, 11.06], [-3.33, 3.33, 12.95], [-1.67, 5.0, 13.89], [-1.65, 3.33, 15.8], [-0.01, 5.0, 16.77], [-1.78, 5.0, 18.67], [-0.1, 6.66, 19.6], [-1.67, 8.33, 7.27], [0.0, 9.99, 8.15], [-3.33, 8.33, 10.09], [-1.67, 10.0, 11.06], [-3.33, 6.67, 12.95], [-1.67, 8.34, 13.89], [-1.65, 6.67, 15.79], [0.0, 8.35, 16.76], [-1.72, 8.33, 18.6], [-0.04, 9.98, 19.68], [-1.67, 11.66, 7.27], [-3.33, 6.66, 8.15], [-3.33, 11.66, 10.09], [-5.0, 6.66, 11.06], [-3.33, 10.0, 12.95], [-1.67, 11.67, 13.89], [-1.67, 10.0, 15.78], [-3.32, 4.99, 16.71], [-4.93, 4.97, 18.56], [-3.37, 6.71, 19.6], [-5.0, 8.33, 7.27], [-3.33, 9.99, 8.15], [0.0, 1.66, 10.09], [-5.0, 10.0, 11.06], [-6.67, 6.67, 12.95], [-5.0, 8.34, 13.89], [-5.01, 6.67, 15.79], [-3.34, 8.35, 16.73], [-4.95, 8.42, 18.65], [-3.23, 10.08, 19.69], [1.67, 4.99, 7.27], [-3.33, 13.33, 8.15], [0.0, 4.99, 10.09], [1.67, 6.66, 11.06], [0.0, 3.33, 12.95], [1.67, 5.0, 13.89], [1.64, 3.34, 15.8], [-3.35, 11.66, 16.73], [1.69, 5.02, 18.69], [-6.54, 6.65, 19.52], [1.67, 8.33, 7.27], [0.0, 3.33, 8.15], [0.0, 8.33, 10.09], [-1.67, 3.33, 11.06], [0.0, 6.67, 12.95], [1.67, 8.34, 13.89], [1.65, 6.67, 15.8], [-0.01, 1.66, 16.76], [1.68, 8.31, 18.7], [-0.02, 3.3, 19.64], [-1.3, 4.96, 33.08], [-1.48, 6.33, 31.75], [-1.39, 10.62, 30.87], [-2.79, 5.94, 30.5], [-3.45, 4.35, 29.33], [-4.81, 5.41, 28.32], [-2.13, 4.74, 28.01], [-1.46, 6.34, 26.92], [-1.44, 10.63, 25.87], [-2.74, 5.93, 25.54], [-3.51, 4.45, 24.42], [-4.95, 5.34, 23.4], [-2.21, 4.77, 22.93], [-1.57, 6.47, 21.97], [-1.59, 10.47, 21.08], [-0.63, 2.3, 33.08], [-0.81, 3.66, 31.75], [-0.72, 7.95, 30.87], [-2.12, 3.28, 30.5], [0.55, 8.35, 29.33], [-0.81, 9.42, 28.32], [-1.46, 2.07, 28.01], [-0.8, 3.67, 26.92], [-0.76, 7.93, 25.9], [-2.14, 3.27, 25.45], [0.53, 8.21, 24.49], [-0.79, 9.4, 23.5], [-1.55, 2.01, 23.0], [-0.75, 3.57, 22.15], [-0.41, 8.07, 21.1], [-3.3, 12.96, 33.08], [-0.15, 0.99, 31.75], [-0.05, 5.29, 30.87], [1.88, 7.28, 30.5], [1.22, 5.68, 29.33], [-0.14, 6.75, 28.32], [2.54, 6.08, 28.01], [-0.13, 1.0, 26.92], [-0.08, 5.3, 25.9], [1.94, 7.31, 25.55], [1.17, 5.82, 24.47], [-0.27, 6.72, 23.46], [2.47, 6.12, 22.97], [-0.01, 1.23, 21.99], [-0.15, 5.22, 21.07], [-2.63, 10.3, 33.08], [-2.81, 11.66, 31.75], [0.62, 2.62, 30.87], [-4.12, 11.28, 30.5], [-4.78, 9.68, 29.33], [0.52, 4.08, 28.32], [-3.47, 10.08, 28.01], [-2.8, 11.67, 26.92], [0.6, 2.62, 25.89], [-4.1, 11.28, 25.49], [-4.76, 9.7, 24.46], [0.53, 4.1, 23.56], [-3.47, 10.06, 23.0], [-2.94, 11.83, 21.92], [1.01, 2.87, 21.34], [-1.96, 7.63, 33.08], [-2.15, 9.0, 31.75], [-5.39, 6.62, 30.87], [-3.46, 8.61, 30.5], [-4.12, 7.01, 29.33], [-5.48, 8.08, 28.32], [-2.8, 7.41, 28.01], [-2.13, 9.01, 26.92], [-5.43, 6.59, 25.91], [-3.46, 8.61, 25.49], [-4.16, 6.82, 24.48], [-5.46, 8.07, 23.53], [-2.97, 7.34, 23.04], [-2.09, 8.81, 22.12], [-5.15, 6.66, 21.08]], "largest_force_eV_per_A": 0.018}, "notes_on_the_results": {"warnings": ["Alone, the slab of NbP has rearranged, moving an atom of Nb by 2.0 Å. Its bare levels are that slab's, and the work is measured against it.", "The new slab is one more start, and not a search of the face's reconstructions, and the second joined cell is one more placing. A lower joined cell would have a higher work, and could have another line-up and dipole. The comparison with measurements had each search's own bare slabs and joined cell, so it doesn't test a work that is found this way."]}, "run_times": ["structure search with the learned potential PET-MAD and D3 (135 atoms): 405 s on 16 vCPUs (AMD EPYC).", "r²SCAN+rVV10 relaxation of a slab in our DFT code, 4 runs (60 to 135 atoms): 101 to 259 s each on 16 vCPUs (Intel Xeon).", "r²SCAN+rVV10 single point of a slab in our DFT code, 3 runs (60 to 135 atoms): 115 to 346 s each on 16 vCPUs (Intel Xeon).", "r²SCAN+rVV10 single point of a slab in our DFT code, 2 runs (135 atoms): 205 to 377 s each on 32 vCPUs (Intel Xeon).", "r²SCAN+rVV10 single point of a slab in our DFT code, 3 runs (60 to 75 atoms): 52 to 62 s each on 16 vCPUs (AMD EPYC).", "r²SCAN+rVV10 relaxation of a slab in our DFT code (60 atoms): 274 s on 8 vCPUs (Intel Xeon).", "search of a film's placings with the learned potential PET-MAD and D3 (135 atoms): 61 s on 16 vCPUs (Intel Xeon).", "r²SCAN+rVV10 relaxation of a slab in our DFT code, 2 runs (135 atoms): 1,221 to 1,887 s each on 16 vCPUs (Intel Xeon)."]}